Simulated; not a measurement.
{"formula": "Y3Au2Zn", "space_group": "P4/mmm", "property": "Mössbauer parameters", "of": {"nucleus": "197Au"}, "method": {"name": "r²SCAN", "program": "dft", "known_error": "Those of linear gold(I) were 11 to 38% too small, and those of square-planar gold(III) up to 1.9 mm/s off, most of all where the measured one is near zero."}, "notes": ["Spin–orbit coupling is left out, which can move the gradients at and beside Au. In our tests it moved some heavy elements' by next to nothing, and Bi's in Bi₂Se₃ by over half.", "The line was fitted to shifts from −1.47 to +2.45 mm/s, so one outside that range may be further off."], "structure": {"cell": {"a": 3.588, "c": 10.663}, "sites": [["Y", "1a", 0, 0, 0], ["Y", "2g", 0, 0, 0.3346], ["Au", "2h", 0.5, 0.5, 0.1719], ["Zn", "1d", 0.5, 0.5, 0.5]], "relaxed_in": "r²SCAN", "starting_structure": "a calculated one from the Alexandria database"}, "values": {"sites": {"Au": {"isomer_shift_mm_per_s": null, "quadrupole_splitting_mm_per_s": -0.38, "Vzz_1e21_V_per_m2": -3.62, "asymmetry": 0, "Vzz_axis": "along c"}}}, "ground_state": {"method": "r²SCAN", "program": "dft", "energy_above_hull_meV_per_atom": 23, "magnetic_order": "none"}, "notes_on_the_results": {"notes": ["The parameters are for atoms at rest. Velocities are for the γ ray of 77.3 keV. The splitting has the sign of eQVzz, for the ground level's tabulated quadrupole moment Q of +547 mb (Stone, IAEA, INDC(NDS)-0833, 2021).", "At Au the isomer shift comes out as +5.99 mm/s.", "By Löwdin's projections in the DFT code, Au's d orbitals hold 9.60 electrons, and dxy + dx²−y² − (dxz + dyz)/2 − dz² is 0.00, with z along the axis of Vzz. These counts move charge from anions to cations, so they compare only between sites with like neighbours, and to about 0.03 electron. A positive imbalance makes Vzz more positive, but uneven p orbitals, which aren't counted, often outweigh it.", "The isomer shift is against a source in Pt, from the density at the nucleus by a straight line that is fitted to the measured shifts of 12 sites. It misses those by nearly a fifth of their range, so the shift isn't given as a value."]}, "run_times": {"this_property": ["r²SCAN single point with electric field gradients (6 atoms, 2,890 k-points): 51 s on 4 vCPUs (Intel Xeon).", "r²SCAN single point with electric field gradients on a coarser k-mesh as a check (6 atoms, 1,296 k-points): 29 s on 4 vCPUs (Intel Xeon).", "r²SCAN single point (6 atoms, 600 k-points): 15 s on 4 vCPUs (AMD EPYC).", "Together these used 6.3 vCPU-minutes."]}}